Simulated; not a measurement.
{"formula": "SrNiCoF6", "space_group": "P-31c", "property": "electric field gradients and quadrupole couplings", "method": {"name": "r²SCAN+U (U = 2.4 eV on Ni and 2.3 eV on Co)", "program": "our DFT code", "known_error": "In our tests on 74 crystals, none a known magnet or with a U, 83 quadrupole couplings lay typically 10% from the measured ones, but small ones can be far off, and in four salts with nearly degenerate d orbitals Fe's Mössbauer splittings were mostly 1.6 to 3 times too large."}, "notes": ["The gradients are for atoms at rest. Vzz is the tensor's principal value of largest size. A coupling is the size of eQVzz/h, for the isotope's tabulated quadrupole moment Q (Stone, IAEA, INDC(NDS)-0833, 2021).", "The gradient at Ni is less sure than the known error says. In our repeats of gradients over 0.3 × 10²¹ V/m² that passed our other checks, our DFT code's and VASP's sizes differed by over a quarter at 17 of 48 sites of Ni and 12 of 44 of Ir, against 4% of all others.", "The gradients are those of the magnetic state, whose order, uneven filling of the orbitals or slight distortion can give a site a gradient or an asymmetry that the structure's symmetry forbids. Where it makes a site's atoms differ, the largest is given. An NQR line leaves out the hyperfine field of that order, which would split it.", "The remaining notes are on the crystal's structure and ground state.", "In our tests on five chlorides and bromides, the gap in r²SCAN with a U was up to 1.5 eV too narrow. We have tested no fluoride, whose gap may be several eV too narrow.", "r²SCAN+U can choose the wrong magnetic order, or give one to a crystal that really has none."], "caution": "The crystal's structure or ground state is in some doubt; see the notes after the results.", "structure": {"cell": {"a": 5.31, "c": 10.403}, "sites": [["Sr", "2b", 0, 0, 0], ["Ni", "2c", "1/3", "2/3", 0.25], ["Co", "2d", "2/3", "1/3", 0.25], ["F", "12i", 0.0049, 0.363, 0.1441]], "relaxed_in": "r²SCAN+U (U = 2.4 eV on Ni and 2.3 eV on Co)", "starting_structure": "a calculated one from the Alexandria database"}, "values": {"sites": {"Sr": {"Vzz_1e21_V_per_m2": -3.35, "asymmetry": 0.0, "isotope": "87Sr", "quadrupole_coupling_size_MHz": 24.7, "highest_NQR_line_MHz": 4.12}, "Ni": {"Vzz_1e21_V_per_m2": 0.186, "asymmetry": 0.0, "isotope": "61Ni", "quadrupole_coupling_size_MHz": 0.728, "highest_NQR_line_MHz": 0.364}, "Co": {"Vzz_1e21_V_per_m2": 9.78, "asymmetry": 0.0, "Vzz_axis": "along c", "isotope": "59Co", "quadrupole_coupling_size_MHz": 99.3, "highest_NQR_line_MHz": 21.3}, "F": {"Vzz_1e21_V_per_m2": -5.75, "asymmetry": 0.42}}}, "ground_state": {"method": "r²SCAN+U", "program": "our DFT code", "energy_above_hull_meV_per_atom": 21, "magnetic_order": "ferromagnetic", "kind_of_order_is_decided_in_this_method": false}, "notes_on_the_results": {"notes": ["By Löwdin's projections, Co's d orbitals hold 7.19 electrons, and dxy + dx²−y² − (dxz + dyz)/2 − dz² is +0.32, with z along the axis of Vzz. These counts move charge from anions to cations, so they compare only between sites with like neighbours, and to about 0.03 electron. A positive imbalance makes Vzz more positive, but uneven p orbitals, which aren't counted, often outweigh it.", "The remaining notes are on the crystal's structure and ground state.", "The magnetic order is undecided, since the lowest states are too close to rank with confidence.", "The electrons with a U may settle in several states, and this is the lowest that a search found in this cell."]}, "run_times": {"this_property": ["Our DFT code, r²SCAN+U single point with electric field gradients (18 atoms, 196 k-points, spin-polarised): 24 s on 16 vCPUs (AMD EPYC).", "Our DFT code, r²SCAN+U single point (18 atoms, 196 k-points, spin-polarised): 25 s on 16 vCPUs (AMD EPYC).", "Together these used 13 vCPU-minutes."]}}